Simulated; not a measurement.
{"formula": "Ti2Ni2Pt2ZnAl", "space_group": "P-4m2", "property": "electric field gradients and quadrupole couplings", "method": {"name": "r²SCAN", "program": "our DFT code", "known_error": "These runs use's own PAW data, which differ from the ground state's."}, "notes": ["The gradients are for atoms at rest. Vzz is the tensor's principal value of largest size. A coupling is the size of eQVzz/h, for the isotope's tabulated quadrupole moment Q (Stone, IAEA, INDC(NDS)-0833, 2021). A site's number counts its element's sites in the structure's order.", "Spin–orbit coupling is left out, which can move the gradients at and beside Pt. In our tests it moved some heavy elements' by next to nothing, and Bi's in Bi₂Se₃ by over half.", "We haven't compared a gradient at Pt with measurement, so the known error doesn't cover it."], "caution": "Some of these results are doubtful; see the notes after them.", "values": {"sites": {"Ti1": {"Vzz_1e21_V_per_m2": -0.43, "asymmetry": 0.0, "isotope": "49Ti", "quadrupole_coupling_size_MHz": 2.54, "highest_NQR_line_MHz": 0.544}, "Ti2": {"Vzz_1e21_V_per_m2": 0.4, "asymmetry": 0.0, "isotope": "49Ti", "quadrupole_coupling_size_MHz": 2.39, "highest_NQR_line_MHz": 0.512}, "Ni": {"Vzz_1e21_V_per_m2": -0.66, "asymmetry": 0.82, "isotope": "61Ni", "quadrupole_coupling_size_MHz": 2.58, "highest_NQR_line_MHz": 1.42}, "Pt": {"Vzz_1e21_V_per_m2": -2.06, "asymmetry": 0.9, "Vzz_axis": "at right angles to c"}, "Zn": {"Vzz_1e21_V_per_m2": 0.05, "asymmetry": 0.0, "isotope": "67Zn", "quadrupole_coupling_size_MHz": 0.148, "highest_NQR_line_MHz": 0.044}, "Al": {"Vzz_1e21_V_per_m2": -0.04}}}, "structure": {"cell": {"a": 4.278, "c": 6.033}, "sites": [["Ti", "1a", 0, 0, 0], ["Ti", "1c", 0.5, 0.5, 0.5], ["Ni", "2g", 0, 0.5, 0.2472], ["Pt", "2g", 0, 0.5, 0.7428], ["Zn", "1b", 0.5, 0.5, 0], ["Al", "1d", 0, 0, 0.5]], "relaxed_in": "r²SCAN", "starting_structure": "a calculated one from the Open Quantum Materials Database"}, "ground_state": {"method": "r²SCAN", "program": "our DFT code", "energy_above_hull_meV_per_atom": 30, "magnetic_order": "none"}, "notes_on_the_results": {"notes": ["By Löwdin's projections in our DFT code, Pt's d orbitals hold 8.99 electrons, and dxy + dx²−y² − (dxz + dyz)/2 − dz² is +0.02, with z along the axis of Vzz. These counts move charge from anions to cations, so they compare only between sites with like neighbours, and to about 0.03 electron. A positive imbalance makes Vzz more positive, but uneven p orbitals, which aren't counted, often outweigh it.", "The gradient at Pt is what is left of large parts that cancel.", "The gradient at Ni is less sure than the known error says. In our repeats of gradients over 0.3 × 10²¹ V/m² that passed our other checks, our DFT code's and VASP's sizes differed by over a quarter at 17 of 48 sites of Ni, against 4% of the sites of most other elements.", "At Ti1, Ti2, Ni, Zn and Al, a coarser mesh of k-points may change the gradient by up to a quarter, or by 0.04 × 10²¹ V/m² where it is small.", "At Al the asymmetry comes out as 0.00, and 27Al's coupling and highest NQR line as 0.136 and 0.041 MHz. Only Vzz is given as a value, and it shows only that the gradient is near zero, since in a metal so small a one may be mostly the k-mesh's noise.", "Where the asymmetry is near 1, Vzz's sign and axis say little."]}, "run_times": {"this_property": ["Our DFT code, r²SCAN single point with electric field gradients (8 atoms, 3,528 k-points): 3.0 min on 4 vCPUs (Intel Xeon).", "Our DFT code, r²SCAN single point with electric field gradients on a coarser k-mesh as a check (8 atoms, 1,694 k-points): 58 s on 4 vCPUs (Intel Xeon).", "Our DFT code, r²SCAN single point (8 atoms, 768 k-points): 38 s on 4 vCPUs (AMD EPYC).", "Together these used 18 vCPU-minutes."]}}